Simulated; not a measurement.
{"formula": "LaRuIn4", "space_group": "Pmma", "property": "orbital make-up of the electronic states", "method": {"name": "r²SCAN, with Löwdin's projections of the states", "program": "our DFT code", "known_error": "In our tests on 61 crystals, our DFT code and VASP agreed within 0.05 eV on a centre and 1 point on a share nine times in ten, but another choice of orbitals often changes a share by 10 to 60% of itself, and typically moves a centre by 0.1 eV, or by 0.3 for an early metal's d and 0.7 for a metal's p."}, "notes": ["Our DFT code projects the states on free atoms' orbitals, made orthogonal by Löwdin's method, and our own script averages over energy, so counts and shares are approximate.", "A shell's centre is the mean energy of the middle 80% of its filled states, over all its element's atoms, and its marks are the means around their 10% and 90% points. Its count includes its share of the bonds, so a formally empty shell has one too.", "Energies are from the Fermi level, and states are counted down to −12 eV, or −17 for La 5d, In 5s and In 5p. A shell may have gaps between its marks, so its centre is a mean and needn't be a level. Weight in a distant band can pull a mark far out, and the centre too.", "Densities of states are of both spins, and are converged to about 5%, except beside narrow peaks and in dips. Those at the Fermi level are averaged over about 0.1 eV, so beside a steep edge they take in its tail.", "The rest of the states lies in shells that aren't named, such as most elements' outer s, or in no orbital, as between the atoms. Most metals' empty p shells aren't projected on, so their neighbours' counts and shares take in part of that weight.", "The d shell of La is wide enough to take in part of the neighbours' states, so its weight in the filled states and at the Fermi level can be too high.", "The f shell of La is empty in the free atom, so its count is mixed in from other states, and its weight in the filled states and at the Fermi level depends much on the projection.", "These states are calculated without spin–orbit coupling, which would split In 5p."], "structure": {"cell": {"a": 8.51, "b": 4.439, "c": 7.486}, "sites": [["La", "2e", 0.25, 0, 0.3913], ["Ru", "2e", 0.25, 0, 0.7973], ["In", "2a", 0, 0, 0], ["In", "2f", 0.25, 0.5, 0.053], ["In", "4j", 0.0646, 0.5, 0.6882]], "relaxed_in": "r²SCAN", "starting_structure": "a calculated one from the Alexandria database"}, "values": {"filled_shells": {"La 5d": {"electrons_per_atom": 2.1, "centre_eV": -2.09, "lower_mark_eV": -5.8, "upper_mark_eV": -0.4}, "La 4f": {"electrons_per_atom": 0.2, "centre_eV": -1.07, "lower_mark_eV": -3.4, "upper_mark_eV": -0.2}, "Ru 4d": {"electrons_per_atom": 7.5, "centre_eV": -1.77, "lower_mark_eV": -3.6, "upper_mark_eV": -0.6}, "In 5s": {"electrons_per_atom": 1.0, "centre_eV": -5.61, "lower_mark_eV": -8.5, "upper_mark_eV": -2.4}, "In 5p": {"electrons_per_atom": 2.0, "centre_eV": -2.92, "lower_mark_eV": -7.1, "upper_mark_eV": -0.5}}, "states_at_the_fermi_level_per_eV_per_atom": 0.38, "mean_states_per_eV_per_atom_in_ranges_from_the_fermi_level": {"−1.5 to 0 eV": 0.72, "−0.3 to 0 eV": 0.57, "0 to 0.3 eV": 0.28, "0 to 1.5 eV": 0.43}, "shares_at_the_fermi_level_percent": {"In 5p": 43, "Ru 4d": 27, "La 5d": 18, "In 5s": 4, "La 4f": 4, "the rest": 4}, "states_at_the_fermi_level_per_eV_per_atom_of_its_element": {"La 5d": 0.41, "La 4f": 0.083, "Ru 4d": 0.63, "In 5s": 0.025, "In 5p": 0.25}}, "ground_state": {"method": "r²SCAN", "program": "our DFT code", "energy_above_hull_meV_per_atom": 0, "magnetic_order": "none"}, "notes_on_the_results": {"notes": ["Within 1.5 eV of the Fermi level the density of states, per eV and atom and averaged over about 0.1 eV, is highest (0.86) at −1.05 eV. It stays above half of that from −2.78 to −0.03 eV, which reaches beyond those 1.5 eV. Within 1.5 eV of the Fermi level it is lowest (0.15) at +0.60 eV."]}, "run_times": {"this_property": ["Our DFT code, r²SCAN single point with density of states (12 atoms, 160 k-points, 1,080-point k-mesh for the density of states): 43 s on 16 vCPUs (AMD EPYC)."]}}